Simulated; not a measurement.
{"formula": "BaGaF5", "space_group": "P2_12_12_1", "property": "point defect", "of": {"defect": "Pr on Ba's site"}, "method": {"name": "HSE06 supercell at one k-point, with the atoms held where r²SCAN left them after a search in PBEsol, and corrected for its size, with the 4f electrons of Pr held in the core, as many as Pr³⁺ has", "program": "VASP 6.6.1, with our DFT code for the band gap and the permittivities, and pydefect 0.10.1 for the correction", "known_error": "This sort of defect wasn't checked systematically, but donors' levels deeper than 0.1 eV were 0.3 eV from measured ones on average, and anion vacancies' 0.5 eV; any level at which the 4f shell of Pr gains or loses an electron is missing, and so is any charge that needs one."}, "notes": ["Charges from +1 to −1 were calculated, in a supercell of 112 atoms whose images lie 11.4 Å apart. There, at one mean-value k-point, away from Γ, VASP relaxed twelve defect structures with PBEsol, and then, with r²SCAN, the best at each charge that the defect held. A relaxation stops, often at its first step in the second functional, once it is predicted to gain under 4 meV more in the first or 8 meV in the second, and that gain is counted. One that runs out of steps may have up to 50 meV left. The size correction (after Kumagai and Oba) uses a static permittivity of 8.8 to 9.1 by axis.", "The 4f electrons of Pr are held in the core, so any band edge, level or trapping that they would bring is left out.", "This Pr has its usual valence at a charge of +1, so at −1 the last electrons may be trapped on the host's atoms beside it. Only the nearest neighbours are listed, so longer bonds may be left out.", "The remaining notes are on the crystal's structure and ground state.", "The gap of a halide in r²SCAN is typically 25 to 35% too narrow, by our tests."], "caution": "Some of these results are doubtful; see the notes after them.", "values": {"host_band_gap_eV": 8.54, "stable_charges": [1, -1], "transition_levels": [{"charges": "+1/-1", "above_valence_band_eV": 7.2, "below_conduction_band_eV": 1.34}]}, "structure": {"cell": {"a": 4.93, "b": 5.679, "c": 13.933}, "sites": [["Ba", "4a", 0.2243, 0.1561, 0.1586], ["Ga", "4a", 0.1802, 0.1428, 0.4152], ["F", "4a", 0.0158, 0.8619, 0.002], ["F", "4a", 0.0356, 0.8945, 0.4846], ["F", "4a", 0.1189, 0.648, 0.1701], ["F", "4a", 0.1612, 0.0731, 0.8295], ["F", "4a", 0.1905, 0.6018, 0.8447]], "relaxed_in": "r²SCAN", "starting_structure": "a measured one from the Crystallography Open Database"}, "ground_state": {"method": "r²SCAN", "program": "our DFT code", "energy_above_hull_meV_per_atom": 0, "magnetic_order": "none"}, "notes_on_the_results": {"notes": ["VASP then ran HSE06 on three of the defect's structures and on the perfect cell, with the atoms held. Those are the states that were stable in r²SCAN or might become so, and the hybrid hasn't tested any other charge. The valence-band top is the perfect cell's highest level, moved by r²SCAN's step from its k-point to the true top, and the gap of 8.5 eV is HSE06's by our DFT code.", "As the Fermi level rises through the gap, the defect's charge goes from +1 to −1. (+1/−1) lies 7.20 eV above the valence-band top and 1.34 eV below the conduction-band bottom. It takes more than one electron at once (negative U), and there the charge 0 lies 0.54 eV higher.", "Counting from the valence-band top, the study from r²SCAN's energies, in the same gap, has (+1/−1) at 7.20 eV.", "At a charge of +1, it has 9 F at 2.36 to 2.75 Å, where Ba had 12 F at 2.65 to 3.18 Å (of which 3 F are now 3.22 to 3.48 Å away). At a charge of −1, it has 9 F at 2.18 to 2.65 Å, where Ba had 12 F at 2.65 to 3.18 Å (of which 3 F are now 3.68 to 3.70 Å away), and lies 0.4 Å off the site, and one F atom has moved 1.4 Å towards the defect's site.", "HSE06 often makes so wide a gap too narrow, by a few tenths of an eV or, in the widest, by over 2 eV, so levels may lie further from one edge or both than is given, and one just inside the true gap may be missed.", "The remaining notes are on the crystal's structure and ground state.", "Learned potentials relaxed some other structures of this formula and put them higher, and DFT didn't calculate them, so one may still be lower."]}, "run_times": {"this_property": ["Our DFT code, r²SCAN single point (28 atoms, 24 k-points): 24 s on 4 vCPUs (AMD EPYC).", "Our DFT code, HSE06 single point with band energies (28 atoms, 18 k-points, bands at 1 k-point): 2.1 min on 16 vCPUs (AMD EPYC).", "Our DFT code, r²SCAN single point with band energies (28 atoms, 64 k-points, bands at 4 k-points): 36 s on 4 vCPUs (AMD EPYC).", "Our DFT code, r²SCAN DFPT Γ-point phonons, permittivity and Born charges with their ground state (28 atoms, 24 k-points, further k-points of its own for the field's response): 1.9 min on 16 vCPUs (AMD EPYC).", "pydefect, finite-size charge corrections, 13 runs: 2 to 4 s each on 4 vCPUs, summing to 33 s.", "Its runs, timed or not, include those on the perfect crystal, and the semilocal search for the defect's structures."]}}